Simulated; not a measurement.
{"formula": "CaNi2Al8", "space_group": "Pbam", "property": "electric field gradients and quadrupole couplings", "method": {"name": "r²SCAN", "program": "our DFT code", "known_error": "In our tests on 74 crystals, 83 quadrupole couplings of various elements lay typically 10% from the measured ones, and within 25% four times in five, though small ones can be far off."}, "notes": ["The gradients are for atoms at rest. Vzz is the tensor's principal value of largest size. A coupling is the size of eQVzz/h, for the isotope's tabulated quadrupole moment Q (Stone, IAEA, INDC(NDS)-0833, 2021). A site's number counts its element's sites in the structure's order."], "caution": "Some of these results are doubtful; see the notes after them.", "structure": {"cell": {"a": 12.485, "b": 14.393, "c": 3.947}, "sites": [["Ca", "4g", 0.1593, 0.1824, 0], ["Ni", "4g", 0.0354, 0.5939, 0], ["Ni", "4g", 0.1542, 0.9038, 0], ["Al", "2a", 0, 0, 0], ["Al", "2d", 0, 0.5, 0.5], ["Al", "4g", 0.0982, 0.7464, 0], ["Al", "4g", 0.1589, 0.4552, 0], ["Al", "4h", 0.0252, 0.8678, 0.5], ["Al", "4h", 0.0473, 0.3205, 0.5], ["Al", "4h", 0.1614, 0.6195, 0.5], ["Al", "4h", 0.1667, 0.0106, 0.5], ["Al", "4h", 0.2378, 0.8273, 0.5]], "relaxed_in": "r²SCAN", "starting_structure": "a calculated one from the Materials Project"}, "values": {"sites": {"Ca": {"Vzz_1e21_V_per_m2": -1.45, "asymmetry": 0.75, "isotope": "43Ca", "quadrupole_coupling_size_MHz": 1.43, "highest_NQR_line_MHz": 0.289}, "Ni1": {"Vzz_1e21_V_per_m2": -2.42, "asymmetry": 0.63, "isotope": "61Ni", "quadrupole_coupling_size_MHz": 9.5, "highest_NQR_line_MHz": 5.05}, "Ni2": {"Vzz_1e21_V_per_m2": -1.34, "asymmetry": 0.38, "isotope": "61Ni", "quadrupole_coupling_size_MHz": 5.24, "highest_NQR_line_MHz": 2.68}, "Al1": {"Vzz_1e21_V_per_m2": -3.0, "asymmetry": 0.06, "Vzz_axis": "towards a neighbouring Ni", "isotope": "27Al", "quadrupole_coupling_size_MHz": 10.6, "highest_NQR_line_MHz": 3.19}, "Al2": {"Vzz_1e21_V_per_m2": 2.84, "asymmetry": 0.41, "Vzz_axis": "at 88° to its shortest bond (to Ni)", "isotope": "27Al", "quadrupole_coupling_size_MHz": 10.1, "highest_NQR_line_MHz": 2.93}, "Al3": {"Vzz_1e21_V_per_m2": -3.26, "asymmetry": 0.1, "Vzz_axis": "towards a neighbouring Ni", "isotope": "27Al", "quadrupole_coupling_size_MHz": 11.6, "highest_NQR_line_MHz": 3.46}, "Al4": {"Vzz_1e21_V_per_m2": -3.22, "asymmetry": 0.0, "Vzz_axis": "towards a neighbouring Ni", "isotope": "27Al", "quadrupole_coupling_size_MHz": 11.4, "highest_NQR_line_MHz": 3.42}, "Al5": {"Vzz_1e21_V_per_m2": 0.4, "asymmetry": 0.83, "Vzz_axis": "at 88° to its shortest bond (to Ni)", "isotope": "27Al", "quadrupole_coupling_size_MHz": 1.43, "highest_NQR_line_MHz": 0.389}, "Al6": {"Vzz_1e21_V_per_m2": -1.06, "asymmetry": 0.97, "Vzz_axis": "at 51° to its shortest bond (to Ni)", "isotope": "27Al", "quadrupole_coupling_size_MHz": 3.77, "highest_NQR_line_MHz": 1.0}, "Al7": {"Vzz_1e21_V_per_m2": 1.22, "asymmetry": 0.99, "isotope": "27Al", "quadrupole_coupling_size_MHz": 4.31, "highest_NQR_line_MHz": 1.14}, "Al8": {"Vzz_1e21_V_per_m2": 1.83, "asymmetry": 0.67, "Vzz_axis": "at 78° to its shortest bond (to Ni)", "isotope": "27Al", "quadrupole_coupling_size_MHz": 6.5, "highest_NQR_line_MHz": 1.82}, "Al9": {"Vzz_1e21_V_per_m2": 2.02, "asymmetry": 0.49, "Vzz_axis": "at 81° to its shortest bond (to Ni)", "isotope": "27Al", "quadrupole_coupling_size_MHz": 7.17, "highest_NQR_line_MHz": 2.06}}}, "ground_state": {"method": "r²SCAN", "program": "our DFT code", "energy_above_hull_meV_per_atom": 0, "magnetic_order": "none"}, "notes_on_the_results": {"notes": ["At Al5, a coarser mesh of k-points changes the gradient by 8%.", "By Löwdin's projections, Al1's p orbital along the axis of Vzz holds 0.85 electrons, and the two across it 0.71 each on average; Al3's p orbital along the axis of Vzz holds 0.84 electrons, and the two across it 0.70 each on average; Al4's p orbital along the axis of Vzz holds 0.82 electrons, and the two across it 0.63 each on average. These counts move charge from anions to cations, so they compare only between sites with like neighbours, and to about 0.03 electron. In our tests an imbalance of under 0.2 electron followed the gradient poorly.", "The gradient at Ni1 and Ni2 is less sure than the known error says. In our repeats of gradients over 0.3 × 10²¹ V/m² that passed our other checks, our DFT code's and VASP's sizes differed by over a quarter at 17 of 48 sites of Ni and 12 of 44 of Ir, against 4% of all others.", "At Ca, Ni1 and Ni2, a coarser mesh of k-points may change the gradient by up to a quarter, or by 0.04 × 10²¹ V/m² where it is small.", "Where the asymmetry is near 1, Vzz's sign and axis say little."]}, "run_times": {"this_property": ["Our DFT code, r²SCAN single point with electric field gradients, 2 runs (44 atoms): 25 s (108 k-points) and 32 s (162 k-points) on 16 vCPUs (AMD EPYC).", "Our DFT code, r²SCAN single point (44 atoms, 132 k-points): 49 s on 16 vCPUs (AMD EPYC).", "Together these used 28 vCPU-minutes."]}}